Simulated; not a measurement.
{"formula": "RaPb3Se4", "space_group": "Cmmm", "property": "refractive index and optical absorption", "method": {"name": "r²SCAN+rVV10 by independent particles, moved to HSE06's gap, without excitons, local fields, phonons or spin–orbit coupling", "program": "dft", "known_error": "In our test on PbTe, whose gap spin–orbit coupling nearly closes, this method falsely made it a solar cell of 28% efficiency."}, "notes": ["If p, d or f levels of Pb form a band edge, spin–orbit coupling mixes them, which can shrink the spread between polarisations.", "The onsets share the error of HSE06's gap. In our tests on 56 compounds of Tl, Pb or Bi, HSE06 without spin–orbit coupling missed the measured gap by 0.5 eV on average, and was usually too wide.", "The remaining notes are on the crystal's structure and ground state.", "Nearly all the compounds of Ra from which the hull is built are copies of like elements' compounds, so a missing competing phase is likelier than usual.", "The ground state's two gaps alone don't show whether spin–orbit coupling has inverted the bands.", "Without spin–orbit coupling, the gap in r²SCAN+rVV10 of a compound of Pb, Bi or Po can be far wider than the real one, as it is in PbTe and Bi₂Te₃.", "With spin–orbit coupling a gap in r²SCAN+rVV10 is usually too narrow, unless the bands are inverted, so it needn't be nearer the real one than the gap without."], "caution": "Some of these results are doubtful; see the notes after them.", "values": {"refractive_index_at_long_wavelengths": 3.38, "electronic_permittivity": 11.4, "refractive_index_at_589_nm": 4.42, "refractive_index_at_589_nm_by_polarisation": {"along a": 4.38, "along b": 4.46, "along c": 4.41}, "birefringence_at_long_wavelengths": 0.027, "birefringence_at_589_nm": 0.081, "abbe_number": null, "onset_of_direct_absorption_at_1_per_μm_eV": 1.53, "onset_above_band_gap_eV": 0.22, "onset_of_direct_absorption_at_10_per_μm_eV": 2.14, "direct_absorption_at_589_nm_per_μm": 8.8, "efficiency_of_an_ideal_solar_cell_0.5_μm_thick_by_direct_absorption_percent": 27.2}, "structure": {"cell": {"a": 8.944, "b": 12.615, "c": 4.463}, "sites": [["Ra", "2a", 0, 0, 0], ["Pb", "2b", 0.5, 0, 0], ["Pb", "4f", 0.25, 0.25, 0.5], ["Se", "4h", 0.2654, 0, 0.5], ["Se", "4i", 0, 0.2576, 0]], "relaxed_in": "r²SCAN+rVV10", "starting_structure": "a guess, made by putting other elements into another crystal's structure, with its cell estimated from like compounds, by learned potentials and a fit to DFT's volumes"}, "ground_state": {"method": "r²SCAN+rVV10", "program": "dft", "energy_above_hull_meV_per_atom": 35, "magnetic_order": "none"}, "notes_on_the_results": {"notes": ["Spin–orbit coupling takes much of HSE06's gap, so this spectrum, which lacks it, may be far from the real one.", "Every transition is moved up by 0.20 eV, which makes the least direct gap 1.30 eV, as in HSE06. That is also its band gap.", "The transition across r²SCAN+rVV10's least direct gap, at Γ, is allowed: its Kane energy 2|p|²/m is 1.50 eV, as a mean over polarisations (4.5 along a, 0.00 along b and 0.00 along c).", "Some polarisation reaches 1 per μm at 1.45 eV, and at 1.70 eV all of them do, a spread of 0.25 eV. By axis, it is first reached at 1.45 eV along a, 1.70 eV along b and 1.48 eV along c.", "Up to 8 eV, the mean ε₂, smoothed by 0.1 eV, has a peak of 22 at 3.1 eV.", "Light of 589 nm lies above the direct gap, so the index there is the real part of a complex one, which we haven't tested and which can change fast with the wavelength. The mean index rises by 0.6994 from 656 to 486 nm, for an Abbe number of 4.9, which doesn't count, since the crystal absorbs at or near those wavelengths.", "Sunlight (AM1.5G) offers 35.7 mA/cm² above the band gap of 1.30 eV, of which a film 500 nm thick on a mirror, with no reflection at its front, absorbs 29.5. With only the radiative loss of a perfect absorber with that gap, a film's efficiency would be 27.2%.", "Spin–orbit coupling, which is left out, narrows the least direct gap by 0.75 eV, and may move the onsets by as much. The absorption at 589 nm could then be much stronger. A solar cell's efficiency could be far from this one."]}, "run_times": {"this_property": ["HSE06 single point with band energies (8 atoms, 54 k-points, bands at 5 k-points): 19 s on 32 vCPUs (Intel Xeon).", "r²SCAN+rVV10 single point with independent-particle optics, 2 runs (8 atoms, 80 k-points): 35 s (1 k-point for the optics, 19 empty bands) and 5.6 min (50 empty bands, k·p interpolation between the k-points) on 4 vCPUs (Intel Xeon).", "Together these used 35 vCPU-minutes."]}}